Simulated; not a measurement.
{"formula": "IrSbAs", "space_group": "P2_1/c", "property": "point defect", "of": {"defect": "P on As's site"}, "method": {"name": "HSE06 supercell at one k-point, with the atoms held where r²SCAN left them after a search in PBEsol, and corrected for its size", "program": "VASP 6.6.1, with our DFT code for the band gap and the permittivities, and pydefect 0.10.1 for the correction"}, "notes": ["Charges from +2 to −2 were calculated, in a supercell of 48 atoms whose images lie 9.5 Å apart. There, at one mean-value k-point, away from Γ, VASP relaxed 15 defect structures with PBEsol, and then, with r²SCAN, the best at each charge that the defect held. A relaxation stops, often at its first step in the second functional, once it is predicted to gain under 4 meV more in the first or 8 meV in the second, and that gain is counted. One that runs out of steps may have up to 50 meV left. The size correction (after Kumagai and Oba) uses a static permittivity of 26 to 28 by axis.", "An electron that might trap itself beside it wasn't sought. Only the nearest neighbours are listed, so longer bonds may be left out."], "caution": "The crystal's structure or ground state is in some doubt; see the notes after the results.", "values": {"host_band_gap_eV": 1.27, "stable_charges": [0], "transition_levels": []}, "structure": {"cell": {"a": 6.383, "b": 6.344, "c": 6.442, "beta": 113.64}, "sites": [["Ir", "4e", 0.2153, 0.008, 0.204], ["Sb", "4e", 0.3459, 0.6276, 0.1301], ["As", "4e", 0.1524, 0.136, 0.8226]], "relaxed_in": "r²SCAN", "starting_structure": "a calculated one from the Alexandria database"}, "ground_state": {"method": "r²SCAN", "program": "our DFT code", "energy_above_hull_meV_per_atom": 0, "magnetic_order": "none"}, "notes_on_the_results": {"notes": ["VASP then ran HSE06 on one of the defect's structures and on the perfect cell, with the atoms held. Those are the states that were stable in r²SCAN or might become so, and the hybrid hasn't tested any other charge. The valence-band top is the perfect cell's highest level, moved by r²SCAN's step from its k-point to the true top, and the gap of 1.3 eV is HSE06's by our DFT code. These values leave out spin–orbit coupling, which narrows the ground state's gap by 0.05 eV.", "The defect is neutral at every Fermi level, with no level found in the gap. No positive state was found to be stable in the gap. No negative state was found to be stable in the gap.", "Counting from the valence-band top, the study from r²SCAN's energies, in the same gap, has no level in the gap.", "At a charge of 0, it has 3 Ir at 2.38 Å and 1 Sb at 2.62 Å, where As had 3 Ir at 2.46 Å and 1 Sb at 2.66 Å.", "The remaining notes are on the crystal's structure and ground state.", "Without spin–orbit coupling, a narrow gap in r²SCAN of a compound of Sb, Te, Hg or Tl can be too wide as well as too narrow."], "on_the_method": {"known_error": "This sort of defect wasn't checked systematically, but donors' levels deeper than 0.1 eV were 0.3 eV from measured ones on average, and anion vacancies' 0.5 eV."}}, "run_times": {"this_property": ["Our DFT code, r²SCAN single point (12 atoms, 40 k-points): 13 s on 4 vCPUs (AMD EPYC).", "Our DFT code, HSE06 single point with band energies (12 atoms, 72 k-points, bands at 5 k-points): 4.0 min on 16 vCPUs (AMD EPYC).", "Our DFT code, r²SCAN single point with band energies (12 atoms, 80 k-points, bands at 4 k-points): 13 s on 4 vCPUs (AMD EPYC).", "Our DFT code, r²SCAN DFPT Γ-point phonons, permittivity and Born charges with their ground state (12 atoms, 96 k-points, 490-point k-mesh for the density and further k-points of its own for the field's response): 3.8 min on 16 vCPUs (AMD EPYC).", "pydefect, finite-size charge corrections, 12 runs: 2 to 3 s each on 4 vCPUs (AMD EPYC), summing to 25 s.", "Its runs, timed or not, include those on the perfect crystal, and the semilocal search for the defect's structures."]}}